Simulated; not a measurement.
{"formula": "Cu7Ag", "space_group": "P4/mmm", "property": "Raman spectrum", "method": {"name": "harmonic modes at Γ, from force constants by perturbation theory in r²SCAN", "program": "The DFT code, with our own scripts for the modes and their symmetries", "known_error": "In our tests on 8 metals, half of 23 measured Raman lines were met within 2.1%, but three were 13 to 15% off."}, "notes": ["The lines' areas aren't calculated.", "The k-points can move a metal's low modes far: in our tests a denser mesh raised one by half in one metal, and made a large imaginary one real in another."], "caution": "Some of these results are doubtful; see the notes after them.", "values": {"lines_allowed_by_symmetry": 6, "strongest_line_cm-1": null, "strongest_line_percent_of_area": null, "strongest_line_efficiency_1e-9_per_cm_per_sr": null, "total_efficiency_1e-9_per_cm_per_sr": null, "lines": [{"frequency_cm-1": 68, "symmetry": "Eg", "kinetic_energy_and_motion": "Cu 100%"}, {"frequency_cm-1": 100, "symmetry": "A1g", "kinetic_energy_and_motion": "Cu 100%"}, {"frequency_cm-1": 136, "symmetry": "Eg", "kinetic_energy_and_motion": "Cu 100%"}, {"frequency_cm-1": 181, "symmetry": "A1g", "kinetic_energy_and_motion": "Cu 100%"}, {"frequency_cm-1": 184, "symmetry": "Eg", "kinetic_energy_and_motion": "Cu 100%"}, {"frequency_cm-1": 236, "symmetry": "A1g", "kinetic_energy_and_motion": "Cu 100%"}], "optical_modes_by_where_symmetry_allows_them": {"Raman": "3A1g + 3Eg", "infrared": "4A2u + 4Eu"}}, "structure": {"cell": {"a": 2.639, "c": 14.022}, "sites": [["Cu", "1a", 0, 0, 0], ["Cu", "2g", 0, 0, 0.238], ["Cu", "2h", 0.5, 0.5, 0.119], ["Cu", "2h", 0.5, 0.5, 0.3568], ["Ag", "1b", 0, 0, 0.5]], "relaxed_in": "r²SCAN", "starting_structure": "a calculated one from the Open Quantum Materials Database"}, "ground_state": {"method": "r²SCAN", "program": "dft", "energy_above_hull_meV_per_atom": 50, "magnetic_order": "none"}, "notes_on_the_results": {"notes": ["In r²SCAN the crystal has no gap, so any laser would be in resonance.", "A separate calculation of its harmonic spectrum, by frozen waves, found no imaginary mode at its own wavevectors."]}, "run_times": {"this_property": ["r²SCAN DFPT Γ-point phonons with their ground state (8 atoms, 900 k-points): 13 min on 16 vCPUs (Intel Xeon)."]}}